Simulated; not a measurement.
{"formula": "RbAgYCl6", "space_group": "C2", "property": "orbital make-up of the electronic states", "method": {"name": "r²SCAN+rVV10, with Löwdin's projections of the states", "program": "our DFT code", "known_error": "In our tests on 61 crystals, our DFT code and VASP agreed within 0.05 eV on a centre and 1 point on a share nine times in ten, but another choice of orbitals often changes a share by 10 to 60% of itself, and typically moves a centre by 0.1 eV, or by 0.3 for an early metal's d and 0.7 for a metal's p."}, "notes": ["Our DFT code projects the states on free atoms' orbitals, made orthogonal by Löwdin's method, and our own script averages over energy, so counts and shares are approximate.", "A shell's centre is the mean energy of the middle 80% of its filled states, over all its element's atoms, and its marks are the means around their 10% and 90% points. Its count includes its share of the bonds, so a formally empty shell has one too.", "Energies are from the valence-band top, and states are counted down to −12 eV, or −17 for Rb 4p, Y 4d and Cl 3p. A shell may have gaps between its marks, so its centre is a mean and needn't be a level. Weight in a distant band can pull a mark far out, and the centre too.", "The shares of the highest filled and the lowest empty state are means over any states that are degenerate with them. Those within 0.3 eV can differ, since a flatter band nearby can outweigh that state.", "The rest of the states lies in shells that aren't named, such as most elements' outer s, or in no orbital, as between the atoms. Most metals' empty p shells aren't projected on, so their neighbours' counts and shares take in part of that weight.", "The d shell of Y is wide enough to take in part of the neighbours' states, so its weight in the filled states can be too high.", "These states are calculated without spin–orbit coupling, which would split Rb 4p.", "The remaining notes are on the crystal's structure and ground state.", "Without a U, the gap in r²SCAN+rVV10 of a compound with moments on an open d shell can be several times too narrow.", "r²SCAN+rVV10 can choose the wrong magnetic order, or give one to a crystal that really has none."], "caution": "The crystal's structure or ground state is in some doubt; see the notes after the results.", "structure": {"cell": {"a": 7.082, "b": 11.212, "c": 7.099, "beta": 94.46}, "sites": [["Rb", "2a", 0, 0, 0], ["Ag", "2b", 0, 0.3153, 0.5], ["Y", "2b", 0, 0.6617, 0.5], ["Cl", "4c", 0.124, 0.4749, 0.7139], ["Cl", "4c", 0.1815, 0.7952, 0.7456], ["Cl", "4c", 0.1865, 0.163, 0.6877]], "relaxed_in": "r²SCAN+rVV10", "starting_structure": "a calculated one from the Alexandria database"}, "values": {"filled_shells": {"Rb 4p": {"electrons_per_atom": 6.0, "centre_eV": -8.9, "lower_mark_eV": -8.9, "upper_mark_eV": -8.9}, "Ag 4d": {"electrons_per_atom": 9.5, "centre_eV": -3.06, "lower_mark_eV": -4.4, "upper_mark_eV": -1.0}, "Y 4d": {"electrons_per_atom": 1.6, "centre_eV": null, "lower_mark_eV": null, "upper_mark_eV": -1.4}, "Cl 3p": {"electrons_per_atom": 5.5, "centre_eV": -1.88, "lower_mark_eV": -3.5, "upper_mark_eV": -0.8}}, "shares_within_0.3_eV_of_the_valence_band_top_percent": {"Cl 3p": 71, "Ag 4d": 27, "Y 4d": 1, "the rest": 2}, "shares_within_0.3_eV_of_the_conduction_band_bottom_percent": {"Cl 3p": 60, "Ag 4d": 37, "Y 4d": 1, "the rest": 3}, "shares_of_the_highest_filled_state_percent": {"Cl 3p": 72, "Ag 4d": 27, "the rest": 1}, "shares_of_the_lowest_empty_state_percent": {"Cl 3p": 59, "Ag 4d": 37, "Y 4d": 1, "the rest": 3}}, "ground_state": {"method": "r²SCAN+rVV10", "program": "our DFT code", "energy_above_hull_meV_per_atom": 71, "magnetic_order": "antiferromagnetic", "kind_of_order_is_decided_in_this_method": false}, "notes_on_the_results": {"notes": ["Part of Y 4d lies far down, among the s bands, which pull its lower mark down to −14.1 eV, and can pull its centre too, which comes out at −3.90 eV, so neither is given as a value.", "The highest energy at which Rb 4p holds most of the states is −8.86 eV, and the next band begins 3.95 eV above that.", "The remaining notes are on the crystal's structure and ground state.", "The magnetic order is undecided, since the lowest states are too close to rank with confidence.", "The gap depends on the order: in r²SCAN+rVV10 and on the same k-points, another state, with a net moment of 1.0 μB per formula unit, has a gap that is 0.06 eV narrower."]}, "run_times": {"this_property": ["Our DFT code, r²SCAN+rVV10 single point with density of states (18 atoms, 75 k-points, 400-point k-mesh for the density of states, spin-polarised): 3.7 min on 16 vCPUs (Intel Xeon)."]}}